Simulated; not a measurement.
{"formula": "CsFeMo2O8", "space_group": "P-3", "property": "magnetic ground state among collinear orders", "method": {"name": "r²SCAN+U (U = 2.5 eV on Fe and 2.7 eV on Mo)", "program": "dft", "known_error": "On oxides and halides with a U in our tests, it told rightly whether a magnet has a net moment or is an antiferromagnet in 158 of 184, missed measured ordered moments by 0.3 μB on average, and gave an order to 10 of 11 that really have none. Its competing phases and elements may have used one too. Put on one zero, their energies agreed within 0.13 meV per atom in nine of ten, but about one magnetic run in fifty ended in another state."}, "notes": ["The moments are spins alone, and a site's is that within a sphere whose radius is about 0.4 of its atom's shortest bond.", "A label such as O2 counts that element's sites, in the structure's order.", "In our tests on oxides, the gap in r²SCAN with a U missed measured ones by 0.5 eV on average, and was about as often too wide as too narrow.", "The nearest spins form triangles, whose three spins can't all be opposed. So a non-collinear order, which this search leaves out, may be lower."], "caution": "Some of these results are doubtful; see the notes after them.", "values": {"magnetic_order": "antiferromagnetic", "kind_of_order_is_decided_in_this_method": true, "net_moment_μB_per_formula_unit": 0.0, "site_moments_μB": {"Fe": [4.05, -4.05], "O2": [0.06, -0.06]}, "list_of_orders": [{"order": "the ground state's order (spins opposed in 2/3 of the Fe–Fe pairs at 5.57 Å and all at 8.22 Å)", "energy_meV_per_magnetic_atom": -2.3}, {"order": "spins opposed in 2/3 of the Fe–Fe pairs at 5.57 Å and none at 8.22 Å", "energy_meV_per_magnetic_atom": -2.3}, {"order": "spins opposed in none of the Fe–Fe pairs at 5.57 Å and all at 8.22 Å", "energy_meV_per_magnetic_atom": 0.0}, {"order": "parallel spins", "energy_meV_per_magnetic_atom": 0}]}, "structure": {"cell": {"a": 5.567, "c": 8.219}, "sites": [["Cs", "1a", 0, 0, 0], ["Fe", "1b", 0, 0, 0.5], ["Mo", "2d", "1/3", "2/3", 0.2928], ["O", "2d", "1/3", "2/3", 0.083], ["O", "6g", 0.0882, 0.3248, 0.3577]], "relaxed_in": "r²SCAN+U (U = 2.5 eV on Fe and 2.7 eV on Mo)", "starting_structure": "a calculated one from the Materials Project"}, "measured": ["The measured magnetic order is antiferromagnetic, with moments turned by 180° between neighbouring layers, at low temperature (quoted by Amuneke et al., Chemistry of Materials, 2014).", "A real order can be non-collinear, or repeat over a longer distance than any of the few arrangements that are calculated."], "ground_state": {"method": "r²SCAN+U", "program": "dft", "energy_above_hull_meV_per_atom": 0}, "notes_on_the_results": {"notes": ["By their coarse meshes of k-points, the list's energies can be several meV off.", "Spins are opposed in 2/3 of the Fe–Fe pairs at 5.57 Å. The spins form alternating (011) layers, 4.2 Å apart.", "This is the lowest state found from five collinear starts. The list's distances and energies, per Fe, are from rougher runs with fewer k-points, on the structure relaxed from parallel spins. With the full k-points, and relaxed only where that promised a gain, this state lies 2.3 meV per Fe below parallel spins. Relaxing this order promised next to no gain, so its structure is the one to which the parallel start relaxed. The list leaves out the state without moments, which lies at +3091."]}}